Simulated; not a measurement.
{"material": "amorphous Sb₁₃Ge₉S₇₈", "family": "infrared chalcogenide glasses", "design": {"base": "S", "second": "Sb", "second_percent": 13, "third": "Ge", "third_percent": 9, "fourth": null, "fourth_percent": 0}, "nominal_atomic_percent": {"Ge": 9.0, "S": 78.0, "Sb": 13.0}, "method": "One cell of this glass, which learned potentials quenched from the melt and DFT then relaxed. One cell's values scatter about the glass's. The melts were cooled under a load, which was chosen to bring six trial glasses near their measured densities. So fast a quench leaves more disorder than a real glass has, and the composition may really crystallise or unmix. VASP then calculated the cells in r²SCAN+rVV10 at one k-point, without spin. A cell counts as relaxed if no force is over 0.15 eV/Å. A learned potential proposes how the ions follow a strain or a field, and directions in which it slides are pinned. That can leave one cell's modulus a fifth too high. The moduli are Voigt's averages, an upper bound. Neighbours are counted within 0.4 Å of the sum of their covalent radii but not across four-membered rings, and their means are over the atoms. The mean bond length averages each kind of bond's median. The formation energy is from the elements' crystals and molecules, whose runs had their own cutoff and k-meshes, with no correction. The electrons' responses are plain r²SCAN's. The spectrum is of independent electrons on a finer mesh, with the empty bands raised by HSE06's shift. Tauc's line is fitted where α is 100,000 to 400,000 per cm. The index is at 1550 nm, from that spectrum alone. The index leaves out the defects' absorption, below the Tauc gap or under 0.25 eV in r²SCAN. A nearly gapless cell's index can be a fifth from the others'.", "check_against_measurements": {"summary": "Against measurements on chalcogenide films and glasses, this method's mean error, and its root-mean-square error in a change, were: density 3% low and 4% (32 cases, and 1 with no value); Young's modulus 14% low and 20% (32 cases); index 7% high and 11% (18 cases); dielectric constant κ 4% high and 24% (8 cases, and 2 with no value); Tauc gap 22% low and 29% (27 cases). Over amorphous materials of all sorts, they were 1% high and 2% for 50 bond lengths, and 1% high and 13% for 53 coordination numbers. Between like materials the Tauc gap did no better than predicting no change. There were too few cases to judge dielectric constant κ. No formation energy or thermal conductivity was compared.", "properties": {"density": {"bar": "met", "least_change_taken_as_resolved": "10%"}, "Young's modulus": {"bar": "missed, with an error in a change of 20%, against a bar of 13% and 44% for predicting no change", "least_change_taken_as_resolved": "22%"}, "refractive index": {"bar": "missed, with an error in a change of 11%, against a bar of 3.5% and 22% for predicting no change", "least_change_taken_as_resolved": "13%"}, "mean bond length": {"bar": "missed, with an error in a change of 2.7% among films, against a bar of 2% and 22% for predicting no change", "least_change_taken_as_resolved": "4%"}, "mean coordination number": {"bar": "missed, with an error in a change of 13% (15% among films), against a bar of 10% and 69% for predicting no change", "least_change_taken_as_resolved": "17%"}}, "failed": {"Tauc gap, between like materials": "an error in a change of 29%, against a bar of 9% and 24% for predicting no change"}}, "atoms_in_the_cell": {"Ge": 9, "S": 76, "Sb": 12}, "density_g_per_cm3": 2.904, "youngs_modulus_gpa": 12.806, "mean_coordination": 2.351, "mean_bond_length_angstrom": 2.264, "formation_energy_ev_per_atom": -0.096, "static_dielectric_constant": 8.519, "refractive_index": 2.34, "tauc_gap_ev": 2.018, "bulk_modulus_gpa": 10.87, "shear_modulus_gpa": 4.912, "electronic_dielectric_constant": 5.358, "hse06_gap_between_levels_at_gamma_ev": 1.789, "failures": [], "structure_from_the_learned_potential": {"cubic_cell_side_angstrom": 13.694, "positions_angstrom": {"Ge": [[11.908, 10.03, 8.148], [2.577, 9.865, 9.783], [1.847, 4.527, 4.094], [4.217, 2.739, 12.9], [7.098, 7.122, 8.982], [12.089, 2.316, 9.51], [7.843, 12.326, 1.821], [12.561, 3.271, 2.435], [8.338, 10.316, 8.242]], "S": [[7.956, 11.468, 13.409], [9.542, 11.376, 3.008], [11.319, 4.898, 4.97], [10.559, 12.919, 3.828], [10.231, 9.226, 12.821], [10.527, 6.16, 11.545], [1.935, 8.36, 11.321], [9.108, 6.046, 2.091], [2.346, 0.865, 7.235], [9.969, 11.255, 12.996], [5.974, 1.474, 8.078], [2.464, 13.07, 12.142], [4.377, 11.007, 10.652], [7.994, 2.204, 10.627], [8.658, 6.179, 7.862], [1.005, 11.452, 9.504], [3.625, 7.19, 11.181], [0.314, 3.51, 9.451], [0.683, 2.676, 3.686], [7.517, 4.916, 2.949], [3.068, 8.688, 7.975], [11.282, 8.55, 0.751], [9.599, 3.372, 13.68], [8.712, 10.619, 6.101], [5.741, 11.665, 2.387], [10.883, 3.188, 3.925], [3.782, 12.936, 10.487], [13.221, 8.56, 0.017], [1.166, 0.753, 11.903], [2.991, 13.049, 3.99], [12.543, 0.661, 8.023], [12.958, 8.271, 7.172], [7.64, 0.085, 5.612], [4.218, 2.682, 10.699], [6.829, 2.951, 7.078], [9.747, 13.071, 8.848], [12.987, 10.493, 10.083], [7.871, 2.032, 5.38], [5.367, 5.89, 8.132], [11.499, 1.203, 6.355], [13.175, 10.796, 3.267], [0.835, 11.005, 1.797], [9.076, 7.71, 3.254], [0.834, 5.606, 5.795], [12.094, 11.501, 6.54], [3.425, 8.337, 1.056], [7.456, 0.811, 11.989], [7.593, 5.317, 4.91], [5.063, 9.228, 0.156], [11.694, 1.253, 11.376], [13.506, 8.701, 3.854], [5.305, 10.849, 5.524], [7.977, 0.831, 1.899], [1.988, 5.861, 2.349], [2.193, 3.258, 13.646], [4.376, 2.716, 2.851], [3.8, 3.543, 4.648], [6.443, 9.214, 8.543], [4.588, 0.852, 0.313], [10.452, 3.586, 8.737], [7.891, 12.306, 9.148], [4.901, 11.223, 0.557], [12.537, 1.609, 0.975], [12.627, 5.109, 1.337], [12.146, 8.259, 5.257], [13.658, 10.543, 13.644], [7.435, 7.492, 11.196], [8.529, 5.913, 11.896], [4.816, 11.937, 7.17], [12.859, 4.494, 6.302], [13.444, 5.282, 10.3], [10.079, 9.336, 9.242], [4.141, 7.397, 4.702], [7.154, 8.428, 3.137], [5.922, 4.115, 13.296], [1.696, 10.902, 6.272]], "Sb": [[4.375, 6.482, 2.409], [11.17, 5.899, 9.099], [3.099, 6.405, 8.897], [11.999, 3.425, 12.994], [4.527, 0.511, 6.184], [6.316, 4.03, 10.864], [3.124, 10.554, 4.34], [6.492, 7.587, 5.406], [9.403, 0.963, 13.567], [9.977, 12.831, 6.323], [2.528, 1.449, 1.661], [1.072, 13.196, 5.607]]}}, "structure_relaxed_by_dft": {"cubic_cell_side_angstrom": 13.756, "positions_angstrom": {"Ge": [[12.103, 9.935, 7.942], [2.494, 10.026, 9.957], [1.508, 4.584, 4.178], [4.367, 3.063, 12.95], [7.288, 6.978, 8.99], [12.727, 2.066, 9.356], [7.929, 12.186, 1.791], [12.351, 3.099, 2.344], [8.55, 10.133, 8.155]], "S": [[7.887, 11.246, 13.471], [9.686, 11.314, 2.925], [11.142, 4.7, 4.949], [10.561, 12.907, 3.802], [10.104, 8.828, 13.442], [10.84, 6.105, 11.536], [1.75, 8.377, 11.318], [9.199, 5.931, 2.41], [2.238, 1.193, 7.209], [9.836, 10.823, 12.998], [6.734, 1.007, 8.964], [2.154, 13.432, 12.31], [4.139, 11.254, 10.963], [7.876, 1.871, 10.575], [8.708, 5.623, 8.118], [0.866, 11.551, 9.629], [3.471, 7.237, 11.268], [0.679, 3.506, 9.205], [0.471, 2.703, 3.552], [7.309, 5.166, 2.683], [3.25, 8.991, 8.135], [11.52, 8.694, 1.148], [9.461, 3.104, 13.299], [8.733, 10.655, 6.027], [5.796, 11.768, 2.506], [10.674, 3.043, 3.849], [3.511, 13.145, 10.65], [13.308, 8.807, 0.114], [0.986, 1.228, 11.956], [3.011, 13.442, 4.094], [12.704, 0.436, 7.786], [13.305, 8.297, 6.936], [7.839, 0.393, 5.618], [4.273, 2.885, 10.722], [6.532, 2.532, 7.707], [9.968, 12.869, 8.882], [12.963, 10.405, 9.972], [8.059, 2.28, 6.212], [5.366, 5.901, 8.29], [11.52, 1.136, 6.27], [13.493, 11.229, 3.268], [0.977, 11.354, 1.675], [9.07, 7.781, 3.353], [0.467, 5.39, 6.001], [12.114, 11.448, 6.362], [3.221, 8.465, 1.033], [7.216, 0.671, 12.061], [6.919, 5.236, 4.673], [4.918, 9.345, 0.283], [12.857, 0.654, 11.141], [0.215, 9.139, 3.758], [5.403, 11.359, 5.763], [8.189, 0.641, 1.707], [1.584, 6.183, 2.659], [2.42, 3.732, 0.014], [4.313, 3.06, 3.001], [3.497, 3.752, 4.779], [6.641, 9.037, 8.394], [4.814, 1.275, 0.42], [10.797, 3.143, 9.351], [8.21, 11.964, 9.37], [4.812, 11.341, 0.736], [12.299, 1.441, 0.879], [12.371, 4.922, 1.106], [12.604, 8.354, 4.974], [13.667, 10.809, 13.725], [7.724, 7.448, 11.183], [8.822, 5.848, 11.845], [4.75, 12.523, 7.289], [12.652, 4.134, 6.317], [13.713, 5.047, 10.353], [10.299, 8.952, 8.857], [4.068, 7.829, 4.775], [7.196, 8.499, 2.876], [6.083, 4.481, 13.129], [1.786, 11.197, 6.384]], "Sb": [[4.008, 6.665, 2.58], [11.422, 5.544, 9.138], [3.096, 6.653, 8.902], [11.909, 3.36, 12.958], [4.314, 0.83, 5.968], [6.368, 4.171, 10.713], [3.288, 10.904, 4.497], [6.556, 7.699, 5.138], [9.426, 0.668, 13.362], [9.977, 12.826, 6.294], [2.672, 1.784, 1.56], [0.954, 13.416, 5.721]]}}, "run_times": ["melt and quench on a learned NEP in LAMMPS, and an anneal on PET-MAD-S 1.6, 6 runs (97 to 103 atoms): 1,165 to 1,526 s each on 4 vCPUs (AMD EPYC).", "r²SCAN+rVV10 relaxation in VASP, 6 runs (97 to 103 atoms): 611 to 2,770 s each on 16 vCPUs (AMD EPYC).", "r²SCAN response to a field in VASP, 3 runs (97 to 103 atoms): 1,322 to 3,259 s each on 16 vCPUs (AMD EPYC, Intel Xeon).", "r²SCAN+rVV10 force constants in VASP, 2 runs (97 atoms): 309 to 866 s each on 16 vCPUs (AMD EPYC).", "r²SCAN+rVV10 elastic constants in VASP, 6 runs (97 to 103 atoms): 946 to 1,692 s each on 16 vCPUs (AMD EPYC, Intel Xeon).", "HSE06 levels in VASP, 4 runs (97 to 103 atoms): 133 to 172 s each on 16 vCPUs (AMD EPYC).", "r²SCAN optical spectrum in VASP, 4 runs (97 to 103 atoms): 382 to 423 s each on 16 vCPUs (AMD EPYC, Intel Xeon).", "r²SCAN response to a field in VASP, with no result: 92 s on 16 vCPUs (AMD EPYC).", "r²SCAN+rVV10 force constants in VASP, with no result: 398 s on 16 vCPUs (AMD EPYC)."]}